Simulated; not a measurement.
{"formula": "Sr4AgZn2", "space_group": "I4/mmm", "property": "magnetic ground state among collinear orders", "method": {"name": "r²SCAN", "program": "dft", "known_error": "On metals with no moment on V to Ni or in an f shell in our tests, it told rightly whether a magnet has a net moment or is an antiferromagnet in 4 of 7, gave moments to 7 of 18 that have no magnetic order, and made weak magnets' moments several times too large. Its competing phases and elements may have used any of our builds. Put on one zero, their energies agreed within 0.13 meV per atom in nine of ten, but about one magnetic run in fifty ended in another state."}, "notes": ["The moments are spins alone, and a site's is that within a sphere whose radius is about 0.4 of its atom's shortest bond."], "caution": "Some of these results are doubtful; see the notes after them.", "structure": {"cell": {"a": 7.838, "c": 7.73}, "sites": [["Sr", "8f", 0.25, 0.25, 0.25], ["Ag", "2a", 0, 0, 0], ["Zn", "4c", 0, 0.5, 0]], "relaxed_in": "r²SCAN", "starting_structure": "a calculated one from the Alexandria database"}, "values": {"magnetic_order": "antiferromagnetic", "kind_of_order_is_decided_in_this_method": true, "net_moment_μB_per_formula_unit": 0.0, "site_moments_μB": {"Zn": [0.15, -0.15]}, "list_of_orders": [{"order": "the ground state's order", "energy_meV_per_magnetic_atom": -17.7}, {"order": "parallel spins", "energy_meV_per_magnetic_atom": 0}, {"order": "no moments", "energy_meV_per_magnetic_atom": 13.5}]}, "ground_state": {"method": "r²SCAN", "program": "dft", "energy_above_hull_meV_per_atom": 74}, "notes_on_the_results": {"notes": ["By their coarse meshes of k-points, the list's energies can be several meV off.", "Spins are opposed in all of the Zn–Zn pairs at 3.86 Å and in none at 5.54 Å. The spins form alternating (001) layers, 3.9 Å apart. Only some starts reach its moments, and DFT often gives such a metal moments that the real one lacks, so this one's may not be real.", "This is the lowest state found from six collinear starts. The list's distances and energies, per Zn, are from rougher runs with fewer k-points, on the structure relaxed from parallel spins. With the full k-points, and relaxed only where that promised a gain, this state lies 19.0 meV per Zn below parallel spins. Relaxing this order promised next to no gain, so its structure is the one to which the parallel start relaxed."]}}